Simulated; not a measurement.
{"formula": "SrAgGa", "space_group": "Pnma", "property": "orbital make-up of the electronic states", "method": {"name": "r²SCAN, with Löwdin's projections of the states", "program": "our DFT code", "known_error": "In our tests on 61 crystals, our DFT code and VASP agreed within 0.05 eV on a centre and 1 point on a share nine times in ten, but another choice of orbitals often changes a share by 10 to 60% of itself, and typically moves a centre by 0.1 eV, or by 0.3 for an early metal's d and 0.7 for a metal's p."}, "notes": ["Our DFT code projects the states on free atoms' orbitals, made orthogonal by Löwdin's method, and our own script averages over energy, so counts and shares are approximate.", "A shell's centre is the mean energy of the middle 80% of its filled states, over all its element's atoms, and its marks are the means around their 10% and 90% points. Its count includes its share of the bonds, so a formally empty shell has one too.", "Energies are from the Fermi level, and states are counted down to −12 eV, or −17 for Ga 4s and Ga 4p. A shell may have gaps between its marks, so its centre is a mean and needn't be a level. Weight in a distant band can pull a mark far out, and the centre too.", "Densities of states are of both spins, and are converged to about 5%, except beside narrow peaks and in dips. Those at the Fermi level are averaged over about 0.1 eV, so beside a steep edge they take in its tail.", "The rest of the states lies in shells that aren't named, such as most elements' outer s, or in no orbital, as between the atoms. Most metals' empty p shells aren't projected on, so their neighbours' counts and shares take in part of that weight.", "The empty d shell of Sr is projected on for the shares, and not for the counts.", "The d shell of Sr is wide enough to take in part of the neighbours' states, so its weight at the Fermi level can be too high."], "values": {"filled_shells": {"Ag 4d": {"electrons_per_atom": 9.8, "centre_eV": -5.02, "lower_mark_eV": -5.5, "upper_mark_eV": -4.5}, "Ga 4s": {"electrons_per_atom": 1.6, "centre_eV": -6.01, "lower_mark_eV": -7.4, "upper_mark_eV": -2.1}, "Ga 4p": {"electrons_per_atom": 2.8, "centre_eV": -1.69, "lower_mark_eV": -4.8, "upper_mark_eV": -0.2}}, "states_at_the_fermi_level_per_eV_per_atom": 0.49, "mean_states_per_eV_per_atom_in_ranges_from_the_fermi_level": {"−1.5 to 0 eV": 0.49, "−0.3 to 0 eV": 0.57, "0 to 0.3 eV": 0.55, "0 to 1.5 eV": 0.42}, "shares_at_the_fermi_level_percent": {"Ga 4p": 54, "Sr 4d": 29, "Ag 4d": 4, "Ga 4s": 3, "the rest": 9}, "states_at_the_fermi_level_per_eV_per_atom_of_its_element": {"Sr 4d": 0.43, "Ag 4d": 0.059, "Ga 4s": 0.044, "Ga 4p": 0.81}}, "structure": {"cell": {"a": 7.755, "b": 4.797, "c": 7.882}, "sites": [["Sr", "4c", 0.0079, 0.25, 0.1966], ["Ag", "4c", 0.3086, 0.25, 0.9081], ["Ga", "4c", 0.1782, 0.25, 0.5818]], "relaxed_in": "r²SCAN", "starting_structure": "a calculated one from the Alexandria database"}, "ground_state": {"method": "r²SCAN", "program": "our DFT code", "energy_above_hull_meV_per_atom": 69, "magnetic_order": "none"}, "notes_on_the_results": {"notes": ["Within 1.5 eV of the Fermi level the density of states, per eV and atom and averaged over about 0.1 eV, is highest (0.63) at −0.60 eV. It stays above half of that from −1.43 to +0.97 eV. Within 1.5 eV of the Fermi level it is lowest (0.18) at the upper end of that range.", "The remaining notes are on the crystal's structure and ground state.", "Another structure of this formula, one from Alexandria in space group C2/m, lies 26 meV per atom below the crystal."]}, "run_times": {"this_property": ["Our DFT code, r²SCAN single point with density of states, 2 runs (12 atoms, 200 k-points, 1,134-point k-mesh for the density of states): 22 to 71 s each on 16 vCPUs.", "Of these, the runs added for the analysis of the shells (methods run: r²SCAN) used 5.9 vCPU-minutes.", "Of these, the runs added for the analysis of the Fermi level (methods run: r²SCAN) used 19 vCPU-minutes.", "A calculation may also rest on runs that weren't added for it."]}}